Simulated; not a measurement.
{"formula": "K2Hf(BO3)2", "space_group": "R-3m", "property": "electric field gradients and quadrupole couplings", "method": {"name": "r²SCAN", "program": "dft", "known_error": "In our tests on 74 crystals, 83 quadrupole couplings of various elements lay typically 10% from the measured ones, and within 25% four times in five, though small ones can be far off."}, "notes": ["The gradients are for atoms at rest. Vzz is the tensor's principal value of largest size. A coupling is the size of eQVzz/h, for the isotope's tabulated quadrupole moment Q (Stone, IAEA, INDC(NDS)-0833, 2021).", "Spin–orbit coupling is left out, which can move the gradients at and beside Hf. In our tests it moved some heavy elements' by next to nothing, and Bi's in Bi₂Se₃ by over half.", "The remaining notes are on the crystal's structure and ground state.", "The gap in r²SCAN is typically 20 to 30% too narrow, by our tests."], "caution": "Some of these results are doubtful; see the notes after them.", "values": {"sites": {"K": {"Vzz_1e21_V_per_m2": 1.72, "asymmetry": 0.0, "isotope": "39K", "quadrupole_coupling_size_MHz": 2.5, "highest_NQR_line_MHz": 1.25}, "Hf": {"Vzz_1e21_V_per_m2": 3.59, "asymmetry": 0.0, "isotope": "177Hf", "quadrupole_coupling_size_MHz": 293, "highest_NQR_line_MHz": 62.7}, "B": {"Vzz_1e21_V_per_m2": 2.7, "asymmetry": 0.0, "Vzz_axis": "along c", "isotope": "11B", "quadrupole_coupling_size_MHz": 2.65, "highest_NQR_line_MHz": 1.33}, "O": {"Vzz_1e21_V_per_m2": -6.53, "asymmetry": 0.84, "isotope": "17O", "quadrupole_coupling_size_MHz": 4.04, "highest_NQR_line_MHz": 1.1}}}, "structure": {"cell": {"a": 5.273, "c": 17.444}, "sites": [["K", "6c", 0, 0, 0.2098], ["Hf", "3a", 0, 0, 0], ["B", "6c", 0, 0, 0.4034], ["O", "18h", 0.1507, 0.8493, 0.596]], "relaxed_in": "r²SCAN", "starting_structure": "a calculated one, made by putting other elements into a structure from the Materials Project or the Crystallography Open Database and relaxing it with the learned potential PET-OMat"}, "ground_state": {"method": "r²SCAN", "program": "dft", "energy_above_hull_meV_per_atom": 0, "magnetic_order": "none"}, "notes_on_the_results": {"notes": ["By Löwdin's projections, B's p orbital along the axis of Vzz holds 0.54 electrons, and the two across it 0.64 each on average. These counts move charge from anions to cations, so they compare only between sites with like neighbours, and to about 0.03 electron. In our tests an imbalance of under 0.2 electron followed the gradient poorly.", "Where the asymmetry is near 1, Vzz's sign and axis say little."]}, "run_times": {"this_property": ["r²SCAN single point with electric field gradients (11 atoms, 245 k-points): 5 s on 4 vCPUs (AMD EPYC).", "r²SCAN single point (11 atoms, 245 k-points): 6 s on 4 vCPUs (AMD EPYC).", "Together these used 44 vCPU-seconds."]}}